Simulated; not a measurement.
{"formula": "La11V4O26", "space_group": "P-1", "property": "surface energy and work function", "of": {"face": "(1 1 -2)", "termination": "O (out of 6 O), with 5 O (out of 6 O) at 1.33 Å and 2 O at 1.49 Å beneath it as cut"}, "method": {"name": "r²SCAN on a slab", "program": "dft", "known_error": "In our r²SCAN tests on four faces of Fe and Ni, work functions were 0.25 to 1.0 eV too low, and Fe's mean surface energy matched measurement; other magnets' are untested."}, "notes": ["The slab was started in the crystal's magnetic order, and no other was tried at the face.", "The surface stress is rough: in our test on one face of a metal, it went from 0.8 to 1.9 N/m with the mesh and the thickness.", "The moments are sizes, for each element's outermost atoms, however deep those lie. Each is within a sphere whose radius is about 0.4 of its atom's shortest bond, so a change in that bond at the face changes the value by that alone.", "The cut isn't flat, but goes round some atoms.", "The cut breaks 14.2 La–O (2.35 to 3.15 Å) bonds per nm², for the two new faces together.", "The slab's atoms weren't shaken in DFT, so any distortion that orders the orbitals at the face may have been missed. In our tests with a U on six faces whose ions have a choice of orbitals, shaking lowered two surface energies, by 12 and 23%.", "The slab is bare and stoichiometric. A learned potential (PET-OMat) chose its cut and starting positions, from which r²SCAN relaxed it, with its middle held. A reconstruction may have been missed, and no other thickness was tried.", "The remaining notes are on the crystal's structure and ground state.", "Without a U, r²SCAN can turn an insulating oxide or halide with moments into a metal.", "r²SCAN can give a metal moments that are too large, or that the real one lacks, and can choose the wrong order."], "caution": "Some of these results are doubtful; see the notes after them.", "values": {"surface_energy_J_per_m2": 0.72, "work_function_eV": 3.5, "tensile_surface_stress_averaged_over_directions_N_per_m": 1.3, "outer_atoms_move_out_from_slab_middle_A": {"O": -0.46}, "moment_within_spheres_of_topmost_atoms_μB": {"V": 0.0}, "their_moment_within_spheres_in_the_crystal_μB": {"V": 0.36}}, "structure": {"cell": {"a": 7.086, "b": 10.186, "c": 10.284, "alpha": 77.74, "beta": 71.59, "gamma": 69.94}, "sites": [["La", "1a", 0, 0, 0], ["La", "2i", 0.0885, 0.6544, 0.8396], ["La", "2i", 0.2199, 0.0156, 0.5951], ["La", "2i", 0.3238, 0.3637, 0.3412], ["La", "2i", 0.3765, 0.0292, 0.1934], ["La", "2i", 0.48, 0.6694, 0.0465], ["V", "2i", 0.0984, 0.3178, 0.8078], ["V", "2i", 0.2219, 0.7278, 0.4568], ["O", "2i", 0.0152, 0.9058, 0.7994], ["O", "2i", 0.0188, 0.4622, 0.6964], ["O", "2i", 0.0306, 0.2706, 0.4984], ["O", "2i", 0.103, 0.7354, 0.0641], ["O", "2i", 0.1746, 0.3918, 0.9158], ["O", "2i", 0.1958, 0.9057, 0.406], ["O", "2i", 0.2662, 0.2737, 0.1685], ["O", "2i", 0.2682, 0.1552, 0.7519], ["O", "2i", 0.3239, 0.6842, 0.5973], ["O", "2i", 0.3604, 0.6311, 0.3244], ["O", "2i", 0.3619, 0.9199, 0.0094], ["O", "2i", 0.443, 0.5797, 0.8663], ["O", "2i", 0.4503, 0.1078, 0.3851]], "relaxed_in": "r²SCAN", "starting_structure": "a calculated one from the Materials Project", "slab": {"atoms": 164, "thickness_A": 13.3, "surface_cell": {"a": 10.22, "b": 19.97, "gamma": 104.7}}}, "ground_state": {"method": "r²SCAN", "program": "dft", "energy_above_hull_meV_per_atom": 0, "magnetic_order": "ferromagnetic", "kind_of_order_is_decided_in_this_method": false}, "notes_on_the_results": {"notes": ["In r²SCAN+U (U = 1 eV on V) the crystal is a metal. Here it's relaxed and cut without the U, which our slabs keep only for closed shells, or for magnets with a clear gap. The slab's d or f electrons may still have settled in other orbitals than the crystal's, which isn't checked directly.", "Another cut of this face gives 0.68 J/m².", "The remaining notes are on the crystal's structure and ground state.", "The magnetic order is undecided, since the lowest states are too close to rank with confidence.", "The ground state's Fermi level lies less than 0.1 eV above a gap of about 2.8 eV, with 1 electron between them for every 41 atoms, and less than 0.1 eV below a gap of about 0.5 eV, with 1 hole between them for every 41 atoms. A functional without exact exchange, or a high symmetry, can spread out a carrier that the real crystal traps."]}, "run_times": {"this_property": ["The learned potential PET-OMat, first guess at the structure, which DFT may not use (41 atoms): 13 s on 4 vCPUs (AMD EPYC).", "The learned potential PET-OMat, screening and relaxations of candidate slabs, 5 runs: from 9 s (at most 96 atoms) to 16 min (at most 174 atoms, 9 faces) on 16 vCPUs (AMD EPYC), summing to 34 min.", "r²SCAN relaxation in a fixed cell, 2 runs (82 atoms, 24 k-points, spin-polarised, cell with vacuum): 10 min (10 steps) and 22 min (13 steps) on 16 vCPUs (AMD EPYC).", "r²SCAN relaxation in a fixed cell, 2 runs (164 atoms, 8 k-points, spin-polarised, cell with vacuum): 13 min (9 steps) and 27 min (21 steps) on 32 vCPUs (AMD EPYC).", "r²SCAN single point, 5 runs (spin-polarised): from 3.6 min (41 atoms, 360 k-points) to 16 min (164 atoms, 18 k-points, cell with vacuum) on 16 vCPUs (AMD EPYC), summing to 36 min.", "r²SCAN single point, 2 runs (spin-polarised, cell with vacuum): 7.5 min (82 atoms, 48 k-points) and 14 min (164 atoms, 18 k-points) on 32 vCPUs.", "r²SCAN single point with band energies, 2 runs (spin-polarised, cell with vacuum): 7.0 min (82 atoms, 48 k-points, bands at 17 k-points) and 15 min (164 atoms, 18 k-points, bands at 10 k-points) on 16 vCPUs (AMD EPYC).", "Together these used 66 vCPU-hours.", "These runs were for 4 cuts of its faces together."]}}